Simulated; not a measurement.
{"compound": "Ti(C11H19O4)2(NMe2)2", "formula": "C26H50N2O8Ti", "g_per_mol": 566.6, "ligands_with_charges_guessed_from_their_bond_lengths": {"C11H19O4": "CC(C)(C)OC(=O)C=C([O-])OC(C)(C)C, bound by 2 O", "NMe2": "C[N-]C, bound by 1 N"}, "crystal": "The start is a measured structure (at 105 K, Baunemann et al., 2006, doi:10.1039/b601995a; COD 7007227). As it's used here, it's in P-1 and is made of molecules, with 4 C26H50N2O8Ti in a primitive cell.", "method": "Plane-wave PAW DFT in VASP 6.6.1, at 520 eV, without spin–orbit coupling. rev-vdW-DF2 relaxed the crystal, with its cell and in its starting symmetry unless a mode at Γ proved clearly unstable, and the free molecule. r²SCAN-D4, r²SCAN+rVV10 and, in all but the dearest crystals, PBE0-D4 are single points on those structures. The compound is taken to stay this crystal and to evaporate whole: melting, other crystal forms, the loss of a ligand and decomposition weren't calculated, so a value doesn't show that it can be sublimed. Each molecule is in a cube that keeps it over 9 Å from its images, with a dipole correction. The crystal's k-mesh is 2×2×1 for its energies, in a primitive cell of 11.7×11.9×23.9 Å, and repeats over at least 10.5 Å for its relaxation. PBE0's exact exchange is cut off at 7 Å in both phases. No larger or smaller molecule was tried in the vapour. Its vibrations weren't calculated, so it has no vapour pressure, and the crystal's stability is untested.", "known_errors": ["In a check against measurements, rev-vdW-DF2 met our marks for enthalpies and temperatures, but missed our mark for changes between like compounds. They're mostly halides, carbonyls, cyclopentadienyls and β-diketonates, with no amide or alkoxide. Some vibrations, single points and gases' shapes were redone after its first scores.", "On 69 measured crystals the enthalpy's mean error was 13% in rev-vdW-DF2, 13% in r²SCAN-D4, 19% in r²SCAN+rVV10 and 11% in PBE0-D4, with biases of +8%, +3%, +17% and +3%. Part of that is the measurements', as two of one compound differ by 13% on average, in the 39 that have several. In rev-vdW-DF2 the change between 92 like pairs was off by 14 kJ/mol (81% of its mean size), with the right sign in 40 of the 53 changes of 10 kJ/mol or more.", "On 29, the kelvins at which a measured pressure is reached were off by 8%, 12%, 8% and 12%, in that order of methods, and the pressures by a mean 1.0, 1.6, 1.0 and 1.7 powers of ten. For the 16 metal-organics, hypothetical packings included, log10 of the calculated pressure over the measured one averaged +1.2, +1.9, +0.1 and +2.4, and 9 M(acac)3's entropies of sublimation were 12 to 20% too high, which r²SCAN+rVV10's high enthalpies offset.", "Hypothetical packings were off by 24% in 25 enthalpies and 15% in 6 temperatures, in rev-vdW-DF2. The worst temperature, ZrBr4's, was off by -44%.", "A second DFT program, our DFT code, repeated 44 early crystals' static energies on the same structures. It differed by a mean 1.5% in r²SCAN+rVV10, but was always lower in rev-vdW-DF2: by 4 to 7% for compounds with carbon, and by up to 18% for halides.", "In small crystals, 680 eV (six tested) or finer grids (five) moved the static energies by 0.6% at most. Another 3 Å on the least vacuum and the mesh's least repeat (eleven) moved them by up to 0.3%, or 2% in SbI3. A larger cell for the vibrations moved six crystals' entropies by up to 1.6%, and their lowest optical modes by up to 7%, but in 39 whose first cell had forces of over 0.04 eV/Å it moved the entropy by up to 6%, and in 17 of those a low mode by 10 to 58%. ", "For a random 30 early molecules of over 35 atoms, a longer search of the gas's shapes, from another seed, gained at most 0.6 kJ/mol (0.3% of the static energy). "], "spin": {"net_unpaired_electrons": "0", "about": "No other spin of the crystal's own molecule was calculated."}, "sublimation": [{"change": "Ti(C11H19O4)2(NMe2)2, crystal → Ti(C11H19O4)2(NMe2)2, gas", "static_energy_kJ_per_mol": {"rev-vdW-DF2": 141.9, "r²SCAN-D4": 121.6, "r²SCAN+rVV10": 144.9, "PBE0-D4": 117.8, "range": "27.1 kJ/mol, 21% of their mean size"}, "enthalpy_at_298_K_kJ_per_mol_guessed_as_2RT_less": {"rev-vdW-DF2": 136.9, "r²SCAN-D4": 116.6, "r²SCAN+rVV10": 139.9, "PBE0-D4": 112.8, "range": "27.1 kJ/mol, 21% of their mean size"}}], "parts_of_the_first_static_energy_kJ_per_mol": {"parting_the_rigid_molecules_in_rev-vdW-DF2": 148.1, "their_relaxing_in_the_gas_in_rev-vdW-DF2": -6.2, "the_D4_term_of_r²SCAN-D4": 92.3, "the_D4_term_of_PBE0-D4": 140.1}, "in_rev-vdW-DF2": {"mean_bonds_Å": {"measured": {"Ti–O": 2.05, "Ti–N": 1.907}, "relaxed_crystal": {"Ti–O": 2.058, "Ti–N": 1.936}, "gas": {"Ti–O": 2.056, "Ti–N": 1.937}}, "crystal": {"density_g_per_cm3": 1.165, "short_contacts_between_molecules_Å": {"O···H": 2.4, "H···H": 2.15, "C···H": 2.76}, "space_group": "P-1", "hall_symbol": "-P 1", "cell_Å_and_degrees": [11.692, 11.915, 23.917, 99.981, 98.953, 92.947], "fractional_sites": "Ti 0.7684 0.2041 0.3920; Ti 0.2559 0.8186 0.1443; O 0.6521 0.2315 0.2141; O 0.7997 0.9093 0.2697; O 0.0845 0.3575 0.3536; O 0.8142 0.5660 0.4399; O 0.6994 0.2448 0.3116; O 0.7793 0.0503 0.3444; O 0.9275 0.2512 0.3681; O 0.7741 0.3728 0.4226; O 0.3685 0.6837 0.2943; O 0.5734 0.6523 0.1423; O 0.1546 0.4686 0.0572; O 0.2019 0.7699 0.9620; O 0.2973 0.7776 0.2227; O 0.4219 0.7652 0.1352; O 0.2052 0.6423 0.1162; O 0.2337 0.8187 0.0598; N 0.6125 0.1682 0.4055; N 0.8447 0.1687 0.4640; N 0.3185 0.9763 0.1669; N 0.0973 0.8496 0.1511; C 0.6954 0.1880 0.2610; C 0.7705 0.0152 0.2899; C 0.9809 0.3487 0.3721; C 0.8411 0.4594 0.4194; C 0.7311 0.0770 0.2472; C 0.9437 0.4543 0.3960; C 0.5175 0.1141 0.3612; C 0.5740 0.2088 0.4595; C 0.8140 0.0664 0.4854; C 0.9456 0.2343 0.4998; C 0.5759 0.3561 0.1549; C 0.5082 0.3574 0.2499; C 0.7123 0.4369 0.2464; C 0.7184 0.8005 0.3351; C 0.8430 0.7188 0.2644; C 0.9344 0.8629 0.3516; C 0.0370 0.2317 0.2594; C 0.2395 0.3134 0.3045; C 0.1463 0.1587 0.3449; C 0.7215 0.7170 0.4857; C 0.7142 0.5305 0.5200; C 0.5996 0.5477 0.4229; C 0.6121 0.3481 0.2182; C 0.8243 0.8240 0.3074; C 0.1247 0.2614 0.3153; C 0.7095 0.5871 0.4672; C 0.3731 0.7143 0.2427; C 0.4825 0.7009 0.1630; C 0.1830 0.5827 0.0656; C 0.2082 0.7406 0.0145; C 0.4645 0.6729 0.2159; C 0.1832 0.6246 0.0141; C 0.2644 0.0705 0.1455; C 0.4350 0.0113 0.1981; C 0.0660 0.9259 0.1995; C 0.9956 0.7890 0.1133; C 0.1560 0.6577 0.2895; C 0.2723 0.8411 0.3448; C 0.3003 0.6551 0.3783; C 0.7100 0.6011 0.0824; C 0.6659 0.8072 0.1059; C 0.5195 0.6607 0.0380; C 0.0433 0.4563 0.1360; C 0.1060 0.2858 0.0737; C 0.2558 0.4148 0.1460; C 0.1358 0.9652 0.9826; C 0.1977 0.8818 0.8902; C 0.3490 0.9331 0.9796; C 0.2709 0.7118 0.3259; C 0.6153 0.6829 0.0910; C 0.1405 0.4085 0.1053; C 0.2224 0.8908 0.9554; H 0.7223 0.0360 0.2023; H 0.9957 0.5331 0.3966; H 0.4692 0.0454 0.3762; H 0.5493 0.0755 0.3220; H 0.4535 0.1756 0.3494; H 0.5166 0.2799 0.4560; H 0.6487 0.2406 0.4935; H 0.5232 0.1398 0.4732; H 0.8847 0.0074 0.4849; H 0.7346 0.0203 0.4588; H 0.7991 0.0874 0.5306; H 0.9290 0.2630 0.5445; H 0.9698 0.3110 0.4832; H 0.0220 0.1827 0.5034; H 0.6507 0.3468 0.1320; H 0.5426 0.4397 0.1514; H 0.5078 0.2879 0.1339; H 0.4411 0.2879 0.2297; H 0.4701 0.4392 0.2468; H 0.5336 0.3525 0.2956; H 0.7391 0.4344 0.2923; H 0.6848 0.5222 0.2422; H 0.7878 0.4231 0.2242; H 0.7066 0.8725 0.3686; H 0.7304 0.7237 0.3546; H 0.6393 0.7835 0.3021; H 0.7645 0.6937 0.2316; H 0.8623 0.6471 0.2869; H 0.9162 0.7365 0.2425; H 0.0069 0.8840 0.3299; H 0.9576 0.7925 0.3746; H 0.9222 0.9379 0.3833; H 0.0754 0.1764 0.2266; H 0.0154 0.3106 0.2432; H 0.9565 0.1868 0.2653; H 0.2260 0.3874 0.2830; H 0.2800 0.2489 0.2768; H 0.3001 0.3414 0.3453; H 0.2041 0.1856 0.3867; H 0.1905 0.0964 0.3177; H 0.0652 0.1169 0.3518; H 0.8019 0.7442 0.5169; H 0.6472 0.7449 0.5063; H 0.7239 0.7595 0.4486; H 0.7000 0.4372 0.5081; H 0.6457 0.5622 0.5442; H 0.7983 0.5534 0.5488; H 0.5986 0.5896 0.3852; H 0.5234 0.5718 0.4428; H 0.5918 0.4545 0.4083; H 0.5236 0.6196 0.2370; H 0.1607 0.5658 0.9733; H 0.2649 0.1449 0.1808; H 0.1738 0.0444 0.1249; H 0.3111 0.1015 0.1132; H 0.4931 0.0407 0.1700; H 0.4340 0.0841 0.2338; H 0.4742 0.9410 0.2164; H 0.0021 0.9849 0.1848; H 0.1437 0.9767 0.2252; H 0.0247 0.8787 0.2282; H 0.9473 0.7327 0.1356; H 0.9343 0.8502 0.0986; H 0.0188 0.7357 0.0750; H 0.1303 0.6999 0.2526; H 0.0876 0.6643 0.3165; H 0.1627 0.5663 0.2735; H 0.3586 0.8757 0.3690; H 0.2081 0.8600 0.3736; H 0.2513 0.8842 0.3079; H 0.3044 0.5625 0.3651; H 0.2330 0.6690 0.4057; H 0.3846 0.6919 0.4038; H 0.7749 0.6104 0.1220; H 0.7540 0.6191 0.0470; H 0.6722 0.5119 0.0713; H 0.5973 0.8658 0.1120; H 0.7084 0.8268 0.0703; H 0.7314 0.8213 0.1454; H 0.4704 0.5778 0.0349; H 0.5602 0.6569 0.9991; H 0.4585 0.7275 0.0390; H 0.0675 0.5442 0.1592; H 0.0254 0.4020 0.1671; H 0.9630 0.4543 0.1049; H 0.0263 0.2822 0.0420; H 0.0901 0.2311 0.1048; H 0.1760 0.2521 0.0513; H 0.3247 0.3864 0.1215; H 0.2477 0.3566 0.1766; H 0.2819 0.5016 0.1703; H 0.0464 0.9298 0.9643; H 0.1484 0.9725 0.0295; H 0.1463 0.0515 0.9724; H 0.2592 0.8300 0.8690; H 0.2047 0.9679 0.8797; H 0.1088 0.8431 0.8728; H 0.4073 0.8736 0.9601; H 0.3677 0.9409 0.0266; H 0.3680 0.0173 0.9685"}, "gas": {"Ti(C11H19O4)2(NMe2)2": {"search": "The learned potential OrbMol-v2 relaxed 40 shaken starts, with any groups turned, and no other isomer tried. DFT relaxed the shape that it has in the crystal's start, and the potential's lowest. They ended within 0.3 kJ/mol.", "ligand_atoms_at_bonding_distance": "Ti has 2 N and 4 O", "dipole_D": 0.58, "structure_Å": "Ti 0.154 -0.630 0.927; O -2.410 -0.284 -2.547; O 1.375 -2.947 -2.395; O 1.796 2.797 -1.151; O -1.411 3.097 2.174; O -1.329 -0.303 -0.537; O 0.832 -1.941 -0.425; O 1.206 0.807 -0.204; O -0.603 1.000 1.811; N -0.985 -1.911 1.828; N 1.645 -0.793 2.151; C -1.397 -0.695 -1.745; C 0.576 -2.129 -1.670; C 1.062 2.067 -0.275; C -0.605 2.246 1.498; C -0.491 -1.569 -2.375; C 0.181 2.838 0.508; C -1.865 -2.840 1.148; C -1.178 -1.937 3.264; C 2.155 -2.064 2.625; C 2.482 0.314 2.570; C -4.358 0.769 -3.299; C -4.246 -0.017 -0.917; C -2.869 1.982 -1.682; C 2.152 -4.584 -0.720; C 3.143 -4.346 -3.014; C 3.564 -2.549 -1.315; C 2.089 1.216 -3.024; C 3.346 3.377 -2.804; C 3.888 1.486 -1.245; C -3.041 3.926 3.632; C -1.540 2.073 4.416; C -3.339 1.629 2.669; C -3.470 0.631 -2.065; C 2.570 -3.600 -1.812; C 2.787 2.169 -2.056; C -2.334 2.632 3.236; H -0.633 -1.827 -3.422; H 0.124 3.912 0.352; H -1.717 -3.873 1.528; H -1.677 -2.845 0.065; H -2.935 -2.585 1.308; H -2.205 -1.617 3.542; H -0.464 -1.265 3.761; H -1.040 -2.961 3.670; H 3.157 -2.284 2.199; H 1.476 -2.881 2.341; H 2.267 -2.067 3.730; H 2.580 0.337 3.676; H 2.060 1.275 2.245; H 3.509 0.232 2.155; H -3.786 1.189 -4.139; H -5.203 1.439 -3.078; H -4.755 -0.211 -3.601; H -4.590 -1.021 -1.212; H -5.133 0.596 -0.691; H -3.633 -0.100 -0.013; H -2.236 1.910 -0.790; H -3.682 2.698 -1.482; H -2.263 2.377 -2.512; H 1.745 -4.066 0.156; H 3.029 -5.173 -0.407; H 1.394 -5.281 -1.109; H 2.410 -5.066 -3.406; H 4.050 -4.893 -2.717; H 3.404 -3.641 -3.817; H 3.772 -1.819 -2.112; H 4.510 -3.046 -1.050; H 3.186 -2.015 -0.435; H 2.808 0.884 -3.790; H 1.260 1.732 -3.535; H 1.688 0.333 -2.512; H 2.545 3.898 -3.348; H 4.108 3.049 -3.527; H 3.809 4.086 -2.102; H 4.305 2.188 -0.506; H 4.700 1.180 -1.924; H 3.511 0.599 -0.722; H -2.313 4.668 3.991; H -3.765 3.726 4.435; H -3.577 4.351 2.771; H -1.031 1.138 4.153; H -2.225 1.878 5.255; H -0.791 2.808 4.749; H -3.828 2.048 1.775; H -4.117 1.433 3.423; H -2.861 0.680 2.399"}}}, "run_times": ["r²SCAN single point on a molecule, to choose its spin, in VASP (87 atoms): 84 s on 32 vCPUs (AMD EPYC).", "rev-vdW-DF2 relaxation of a crystal and its cell in VASP (348 atoms): 2,826 s on 32 vCPUs (AMD EPYC).", "single points on a crystal, up to r²SCAN+rVV10, in VASP (348 atoms): 2,809 s on 32 vCPUs (Intel Xeon).", "single points on a crystal, up to PBE0, in VASP (348 atoms): 42,244 s on 32 vCPUs (AMD EPYC).", "rev-vdW-DF2 single point on a molecule in its crystal's shape, in VASP, 2 runs (87 atoms): 170 to 259 s each on 32 vCPUs (AMD EPYC).", "a search of a molecule's shapes, with the learned potential OrbMol-v2 (87 atoms): 350 s on 8 vCPUs (Intel Xeon).", "rev-vdW-DF2 relaxation of a molecule in VASP, 2 runs (87 atoms): 1,303 to 1,335 s each on 32 vCPUs (AMD EPYC).", "single points on a molecule, up to r²SCAN+rVV10, in VASP (87 atoms): 751 s on 32 vCPUs (AMD EPYC).", "single points on a molecule, up to PBE0, in VASP (87 atoms): 1,328 s on 32 vCPUs (AMD EPYC)."]}